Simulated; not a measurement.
{"formula": "TiV4S8", "space_group": "P6_3/mmc", "property": "band gap", "method": {"name": "HSE06, without phonons or spin–orbit coupling", "program": "dft", "known_error": "In our tests on 44 magnetic insulators of 3d metals, HSE06 missed the measured gap, mostly an edge of absorption, by 0.7 eV on average, and was usually too wide."}, "notes": ["The least direct gap is taken within one spin.", "HSE06's band edges were sought on its k-mesh, at points where the ground state's bands lie at or near their edges, and where its own levels pointed to a narrower gap. So a place that symmetry doesn't fix is usually taken from those bands, and is only rough.", "HSE06 can open a false gap in a magnetic chalcogenide, pnictide or intermetallic compound of V, Cr, Fe, Co or Ni that is really a metal, or make a real gap far too wide: in one of our tests three times the measured one.", "Coordinates of k are in the reciprocal axes of the conventional cell.", "The remaining notes are on the crystal's structure and ground state.", "Without a U, r²SCAN can turn an insulating sulfide or selenide with moments into a metal, as r²SCAN did GaV₄S₈ in our tests, though most such metals had no gap in HSE06 either."], "caution": "Some of these results are doubtful; see the notes after them.", "values": {"band_gap_eV": 0.37, "gap_type": "indirect", "valence_top_at": "Γ", "conduction_bottom_at": "near k = (0.29, 0.29, 0.47)", "least_direct_gap_eV": 0.5, "least_direct_gap_at": "near k = (0.05, 0.05, 0)", "sizes_of_the_largest_moments_within_atomic_spheres_μB": {"V": 1.29}}, "structure": {"cell": {"a": 6.432, "c": 12.065}, "sites": [["Ti", "2a", 0, 0, 0], ["V", "2b", 0, 0, 0.25], ["V", "6h", 0.4929, 0.9858, 0.25], ["S", "4f", "1/3", "2/3", 0.1263], ["S", "12k", 0.1671, 0.3342, 0.6292]], "relaxed_in": "r²SCAN", "starting_structure": "a guess, made by putting other elements into another crystal's structure, and relaxing or resizing it with learned potentials"}, "ground_state": {"method": "r²SCAN", "program": "dft", "energy_above_hull_meV_per_atom": 76, "band_gap_eV": 0.0, "magnetic_order": "ferrimagnetic", "kind_of_order_is_decided_in_this_method": false}, "notes_on_the_results": {"notes": ["Both edges belong to the majority spin.", "The moments change markedly in HSE06: one on V is 0.94 μB, against 0.14 μB in r²SCAN.", "HSE06's run for the gap ends with other moments than the ground state's: the moment on one V goes from 0.14 to 0.94 μB.", "The remaining notes are on the crystal's structure and ground state.", "DFT often gives a metal weak moments that the real one lacks, so this one's may not be real.", "In its magnetic order, a distortion shifts atoms by up to 0.02 Å, which is averaged out in the structure that is given."]}, "run_times": {"this_property": ["HSE06 single point with band energies, 3 runs (26 atoms, 50 k-points, spin-polarised): from 3.3 min (bands at 5 k-points) to 4.1 min (bands at 8 k-points) on 32 vCPUs (AMD EPYC), summing to 11 min.", "PBEsol+U single point, 5 runs (26 atoms, 9 k-points, spin-polarised): 47 s to 8.9 min each on 4 vCPUs (AMD EPYC), summing to 18 min.", "PBEsol+U single point (26 atoms, 9 k-points, spin-polarised): 2.3 min on 16 vCPUs (AMD EPYC).", "PBEsol+U search for the lowest filling of the orbitals (26 atoms, 9 k-points, spin-polarised, light settings): 12 min on 4 vCPUs (AMD EPYC).", "PBEsol+U single point (26 atoms, 9 k-points, spin-polarised): 32 s on 4 vCPUs (AMD EPYC).", "HSE06 single point with band energies, with its SCF unconverged, 2 runs (26 atoms, 50 k-points, bands at 9 k-points, spin-polarised): 4.0 to 5.5 min each on 32 vCPUs (AMD EPYC).", "Together these used 14 vCPU-hours."]}}